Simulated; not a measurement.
{"formula": "Sr2TiSnO6", "space_group": "Fm-3m", "property": "electric field gradients and quadrupole couplings", "method": {"name": "r²SCAN", "program": "dft", "known_error": "In our tests on 74 crystals, 83 quadrupole couplings of various elements lay typically 10% from the measured ones, and within 25% four times in five, though small ones can be far off."}, "notes": ["The gradients are for atoms at rest. Vzz is the tensor's principal value of largest size. A coupling is the size of eQVzz/h, for the isotope's tabulated quadrupole moment Q (Stone, IAEA, INDC(NDS)-0833, 2021).", "Spin–orbit coupling is left out, which can move the gradients at and beside Sn. In our tests it moved some heavy elements' by next to nothing, and Bi's in Bi₂Se₃ by over half.", "The remaining notes are on the crystal's structure and ground state.", "In a wide-gap oxide of Ti, V, Nb, Ta, Mo or W, the gap in r²SCAN is typically 0 to 15% below the measured edge of absorption, by our tests."], "values": {"sites": {"Sr": {"Vzz_1e21_V_per_m2": 0.0}, "Ti": {"Vzz_1e21_V_per_m2": 0.0}, "Sn": {"Vzz_1e21_V_per_m2": 0.0}, "O": {"Vzz_1e21_V_per_m2": 5.44, "asymmetry": 0.0, "Vzz_axis": "along ⟨100⟩ (along its bonds to Sn and Ti)", "isotope": "17O", "quadrupole_coupling_size_MHz": 3.37, "highest_NQR_line_MHz": 1.01}}}, "structure": {"cell": {"a": 7.968}, "sites": [["Sr", "8c", 0.25, 0.25, 0.25], ["Ti", "4a", 0, 0, 0], ["Sn", "4b", 0.5, 0.5, 0.5], ["O", "24e", 0.2445, 0, 0]], "relaxed_in": "r²SCAN", "starting_structure": "a calculated one from the Materials Project"}, "ground_state": {"method": "r²SCAN", "program": "dft", "energy_above_hull_meV_per_atom": 16, "magnetic_order": "none"}, "notes_on_the_results": {"notes": ["Among the atoms of O, Vzz lies along 3 different directions.", "By Löwdin's projections, O's p orbital along the axis of Vzz holds 1.58 electrons, and the two across it 1.73 each on average. These counts move charge from anions to cations, so they compare only between sites with like neighbours, and to about 0.03 electron. In our tests an imbalance of under 0.2 electron followed the gradient poorly."]}, "run_times": {"this_property": ["r²SCAN single point with electric field gradients (10 atoms, 7×7×7 k-mesh): 4 s on 4 vCPUs (AMD EPYC).", "r²SCAN single point (10 atoms, 7×7×7 k-mesh): 5 s on 4 vCPUs (AMD EPYC).", "Together these used 36 vCPU-seconds."]}}